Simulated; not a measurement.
{"formula": "LaMnCoSi2", "space_group": "I-4m2", "property": "surface energy and work function", "of": {"face": "(1 0 1)", "terminations": ["Si, with Co at 0.47 Å beneath it as cut", "Si, with Mn at 0.47 Å beneath it as cut"]}, "method": {"name": "r²SCAN on a slab", "program": "dft", "known_error": "In our r²SCAN tests on four faces of Fe and Ni, work functions were 0.25 to 1.0 eV too low, and Fe's mean surface energy matched measurement; other magnets' are untested."}, "notes": ["The surface stress is rough: in our test on one face of a metal, it went from 0.8 to 1.9 N/m with the mesh and the thickness.", "The moments are sizes, for each element's outermost atoms, however deep those lie. Each is within a sphere whose radius is about 0.4 of its atom's shortest bond, so a change in that bond at the face changes the value by that alone.", "The cut breaks 17.7 La–Si (3.17 Å), 8.8 Mn–Co (2.89 Å), 4.4 Co–Si (2.41 Å), 4.4 La–Co (3.29 Å), 4.4 La–Mn (3.29 Å), 4.4 Mn–Si (2.41 Å) and 4.4 Si–Si (2.60 Å) bonds per nm², for the two new faces together.", "The slab's two sides differ, so its energy and stress are their means, and any pair of numbers is in the order of the terminations.", "The slab is bare and stoichiometric. A learned potential (PET-OMat) chose its cut and starting positions, from which r²SCAN relaxed it, with its middle held. A reconstruction may have been missed, and no other thickness was tried.", "The remaining notes are on the crystal's structure and ground state.", "r²SCAN puts the magnetic metals Cr, Fe and Co too low in energy beside many of their compounds, so one that has been made can seem unstable, most of all where that element is among its competing phases.", "r²SCAN can give a metal moments that are too large, or that the real one lacks, and can choose the wrong order."], "caution": "Some of these results are doubtful; see the notes after them.", "values": {"mean_surface_energy_J_per_m2": 1.62, "work_function_eV": [4.62, 4.67], "mean_tensile_surface_stress_averaged_over_directions_N_per_m": 0.8, "outer_atoms_move_out_from_slab_middle_A": [{"Si": 0.01}, {"Si": -0.14}], "moment_within_spheres_of_topmost_atoms_μB": [{"Co": 0.83, "Mn": 3.21}, {"Co": 1.11, "Mn": 3.46}], "their_moment_within_spheres_in_the_crystal_μB": [{"Co": 1.24, "Mn": 3.26}, {"Co": 1.24, "Mn": 3.26}]}, "structure": {"cell": {"a": 4.091, "c": 10.289}, "sites": [["La", "2a", 0, 0, 0], ["Mn", "2c", 0, 0.5, 0.25], ["Co", "2d", 0, 0.5, 0.75], ["Si", "4e", 0, 0, 0.3738]], "relaxed_in": "r²SCAN", "starting_structure": "a calculated one from the Open Quantum Materials Database", "slab": {"atoms": 30, "thickness_A": 11.4, "surface_cell": {"a": 4.09, "b": 11.07, "gamma": 90.0}}}, "ground_state": {"method": "r²SCAN", "program": "dft", "energy_above_hull_meV_per_atom": 27, "magnetic_order": "antiferromagnetic"}, "notes_on_the_results": {"notes": ["The slab was started in the crystal's magnetic order, and no other was tried, but the spins of some Co atoms near a face turned over.", "Another cut of this face gives 1.64 J/m², as the mean of its two sides."]}, "run_times": {"this_property": ["The learned potential PET-OMat, first guess at the structure, which DFT may not use (10 atoms): 11 s on 4 vCPUs (AMD EPYC).", "The learned potential PET-OMat, screening and relaxations of candidate slabs, 3 runs (at most 96 atoms): from 39 s (1 face) to 2.7 min (13 faces) on 16 vCPUs, summing to 4.5 min.", "r²SCAN relaxation in a fixed cell, 5 runs (spin-polarised, cell with vacuum): from 85 s (20 atoms, 81 k-points, 5 steps) to 2.7 min (40 atoms, 49 k-points, 4 steps) on 16 vCPUs (Intel Xeon), summing to 9.6 min.", "r²SCAN relaxation in a fixed cell (80 atoms, 15 k-points, spin-polarised, cell with vacuum, 6 steps): 13 min on 32 vCPUs (Intel Xeon).", "r²SCAN single point, 11 runs (spin-polarised): from 27 s (10 atoms, 1,400 k-points) to 25 min (80 atoms, 28 k-points, cell with vacuum) on 16 vCPUs, summing to 44 min.", "Together these used 23 vCPU-hours.", "These runs were for 6 cuts of its faces together."]}}